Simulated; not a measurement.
{"formula": "PbSe", "space_group": "Fm-3m", "property": "the elastic constants, and the bulk, shear and Young's moduli", "method": {"name": "small strains, starting from the crystal as relaxed in optB88-vdW", "program": "VASP 6.6.1", "run_in": "optB88-vdW", "as_run": ["VASP strained the relaxed crystal, in optB88-vdW."], "in_general": "The cell is strained slightly along each independent direction, its atoms are relaxed, and the elastic constants are read from the stresses, in the ground state's own method and magnetic order. The moduli are Hill's means for a dense polycrystal at 0 K. They say how a perfect crystal gives at first, and nothing of when it yields or breaks. Our DFT code, VASP or ABINIT gives the forces and stresses, and our own scripts fit the constants to them. Outside our DFT code they also relax the atoms, and they correct VASP's stress for its cutoff."}, "notes": ["VASP strained the relaxed crystal, in optB88-vdW."], "caution": "Some of these results are doubtful; see the notes after them.", "structure": {"cell": {"a": 6.202}, "sites": [["Pb", "4a", 0, 0, 0], ["Se", "4b", 0.5, 0.5, 0.5]], "relaxed_in": "optB88-vdW", "starting_structure": "a measured one from the Crystallography Open Database"}, "values": {"bulk_modulus_in_GPa": 50, "shear_modulus_in_GPa": 28, "Young's_modulus_in_GPa": 71}, "notes_on_the_results": {"notes": ["Elastic constants in GPa (atoms relaxed under strains of about 1%): C₁₁ = 126, C₁₂ = 11.6, C₄₄ = 16.7.", "A polycrystal, by Hill's mean: bulk modulus 49.6 GPa, shear modulus 28.0 GPa, Young's modulus 70.8 GPa, Poisson's ratio 0.26. The crystal is so anisotropic that the mean is only a rough guide, since Reuss's and Voigt's bounds put the shear modulus between 23.3 and 32.8 GPa."]}, "run_times": {"this_calculation": ["The learned potential PET-OMat, finite-difference Hessian to precondition DFT's relaxation, 2 runs (2 atoms): 1 s each on 4 vCPUs (AMD EPYC).", "VASP, optB88-vdW relaxation in a fixed cell for the elastic constants, 2 runs (2 atoms, 1,024 k-points, 1 step): 23 to 24 s each on 16 vCPUs (AMD EPYC).", "Together these used 13 vCPU-minutes."]}}